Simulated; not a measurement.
{"formula": "Lu2Ru2O7", "space_group": "Fd-3m", "property": "lattice thermal conductivity", "of": {"temperature_K": 600}, "method": {"name": "the phonons' Boltzmann equation with three-phonon, four-phonon and isotope scattering but none by spins, and wave-like tunnelling between branches, on forces from r²SCAN", "program": "The DFT code, phono3py 4.13 and FourPhonon 1.3, with our own scripts for the force constants", "known_error": "In our tests near 300 K, some in PBEsol, crystals that were too anharmonic for this method or had imaginary modes came out at 0.3 to 4 times the measured value."}, "notes": ["The crystal is taken as perfectly ordered, and any mixing of its elements on one kind of site, as in a solid solution, would usually lower the conductivity, and greatly if their masses differ widely.", "Wavevectors q are in the reciprocal axes of the conventional cell.", "The remaining notes are on the crystal's structure and ground state.", "r²SCAN can choose the wrong magnetic order, or give one to a crystal that really has none."], "caution": "Some of these results are doubtful; see the notes after them.", "structure": {"origin_choice": 2, "cell": {"a": 10.051}, "sites": [["Lu", "16c", 0, 0, 0], ["Ru", "16d", 0.5, 0.5, 0.5], ["O", "8a", 0.125, 0.125, 0.125], ["O", "48f", 0.4111, 0.125, 0.125]], "relaxed_in": "r²SCAN", "starting_structure": "a calculated one from the Materials Project"}, "values": {"conductivity_W_per_m_K": null}, "ground_state": {"method": "r²SCAN", "program": "dft", "energy_above_hull_meV_per_atom": 0, "magnetic_order": "antiferromagnetic", "kind_of_order_is_decided_in_this_method": false}, "notes_on_the_results": {"notes": ["The conductivity isn't settled, since at 600 K the calculated widths of its phonons are on average 8.4% of their frequencies, and we trust this perturbation theory only up to 8%. The fitted force constants give no imaginary phonon.", "The solution itself came to 2.05 W/(m K), as a mean over directions. That and the figures below may be far off, and count as no values. In our tests, crystals that were too anharmonic mostly came out at 0.4 to 0.9 times their measured conductivities, but CuI at 4 times. The force constants were fitted to the forces in 18 randomly displaced supercells, without the long-range forces of Born charges, for which the crystal's gap in r²SCAN is too narrow.", "The forces are those of the antiferromagnetic state that was calculated, at 0 K. Its spins then have less symmetry than the crystal, so the fit averages the force constants over their domains, and misses the harmonic forces by 4.5%. Heat that the spins carry is left out, and so is their scattering of phonons. That scattering would lower the lattice's part, above all where the spins are disordered. In our test at 300 K, MnF₂, MnO and MnTe, and NiO and Fe₂O₃ with a U, came out at 0.7 to 1.4 times their measured conductivities, but Cr₂O₃ at 3.4 times.", "The heat capacity is 3.34 MJ/(m³ K). In displacements as large as classical thermal motion's, the cubic forces are 19% of the harmonic ones. The strongest bonds set that figure, which says little of a loosely held atom. Over all the modes, most of which carry little heat, the phonons' widths are on average 8.4% of their frequencies. Four-phonon collisions make 17% of the scattering of those that carry the heat.", "Half of the heat is carried by phonons below 50 cm⁻¹, and nine tenths below 280, in a spectrum that reaches 729. Half is carried by free paths of over 24 nm, in modes that hold 0.26% of the heat capacity. Half is carried by phonons that are faster than 3.0 km/s, and half by those that live longer than 7.0 ps. These medians follow whichever modes still carry the heat, so more scattering can raise them.", "By frequency, in steps of 100 cm⁻¹ from zero, the shares of the heat are 75, 11, 4, 1, 2 and 2%, with 4% above 600. By branch, counted from the lowest at each wavevector, the first 6 carry 24, 29, 17, 0, 1 and 1%, and the other 60 together 28%.", "These are the 8 modes with the largest shares of the heat on this mesh of 343 wavevectors, each with its number of equivalent wavevectors, its frequency, speed and lifetime, and their joint share: branch 1 at q = (1/7, 1/7, 1/7), ×8, 27 cm⁻¹, 3.2 km/s, 27 ps, 13.2%; branch 2 at q = (1/7, 1/7, 1/7), ×8, 27 cm⁻¹, 3.2 km/s, 27 ps, 13.2%; branch 3 at q = (1/7, 1/7, 1/7), ×8, 50 cm⁻¹, 5.6 km/s, 7.8 ps, 11.7%; branch 2 at q = (2/7, 2/7, 0), ×12, 43 cm⁻¹, 2.6 km/s, 13 ps, 5.3%; branch 3 at q = (2/7, 0, 0), ×6, 58 cm⁻¹, 5.3 km/s, 4.6 ps, 4.4%; branch 2 at q = (3/7, 1/7, 1/7), ×24, 48 cm⁻¹, 2.5 km/s, 6.1 ps, 4.0%; branch 1 at q = (2/7, 2/7, 0), ×12, 42 cm⁻¹, 2.8 km/s, 7.4 ps, 3.2%; branch 1 at q = (2/7, 0, 0), ×6, 30 cm⁻¹, 3.0 km/s, 9.2 ps, 2.9%. The modes nearest Γ also stand for the longer waves that the mesh misses, so their shares, and those of the lowest frequencies, depend on the mesh. The four-phonon rates are sampled at random, so the lifetime and share of a mode that is scattered mostly that way can be far off.", "It would be 18% higher without four-phonon scattering, the same with one isotope of each element, and the same by relaxation times. Tunnelling between modes gives 31% of it, or 0.63 W/(m K), which is left out of the shares of the heat above. Tunnelling isn't calculated again for any figure in grains, with one isotope or without four-phonon scattering. Our own correction for the longest sound waves, which phono3py's mesh samples poorly, gives 15% of the conductivity. In grains of 100 nm, whose walls scatter every phonon, it is 1.69 W/(m K), or 82% as much.", "At 600 K its phonons are strongly damped. Heat then also shifts their frequencies, which is left out, and can change the value by a third or more.", "A separate calculation of its harmonic spectrum, by frozen waves, found no imaginary mode at its own wavevectors.", "The remaining notes are on the crystal's structure and ground state.", "The magnetic order is undecided, since the states that were compared may fill their orbitals differently.", "In its magnetic order, a distortion shifts atoms by up to 0.02 Å, which is averaged out in the structure that is given.", "Without a U, the gap in r²SCAN of a compound with moments on an open d shell can be several times too narrow.", "The ground state leaves out spin–orbit coupling, which is strong on Ru, and can change or remove the moments, and with them the order and any gap."]}, "run_times": {"this_property": ["Drawing of randomly displaced supercells: 2 s on 4 vCPUs (AMD EPYC).", "r²SCAN single point, 18 runs (spin-polarised): from 26 min (176 atoms, 12 k-points) to 2.2 h (220 atoms, 12 k-points) on 32 vCPUs, summing to 24 h.", "r²SCAN single point, 4 runs (132 atoms, spin-polarised): from 22 min (18 k-points) to 77 min (16 k-points) on 16 vCPUs (AMD EPYC), summing to 3.1 h.", "phono3py and FourPhonon, phonon Boltzmann transport with three-phonon scattering and randomly sampled four-phonon processes, after a fit of force constants to given forces (22 atoms, 343 three-phonon q-points): 73 s on 16 vCPUs (AMD EPYC).", "Together these used 831 vCPU-hours."]}}